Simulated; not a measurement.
{"film": "amorphous In–Ga–Zn oxide (In:Ga:Zn = 4:1:1)", "defect": "an oxygen vacancy", "method": "Plane-wave PAW DFT in VASP 6.6.1, with the potentials In_d, Ga_d_GW, Zn, O and H, at 450 eV, in a periodic amorphous cell of about 72 metal atoms, made self-consistent at the one k-point (¼, ¼, ¼). Each run begins with a rough one in PBEsol, which in a charged cell gives a BRMIX warning, as it starts from neutral atoms. Every run is a single point at a structure that r²SCAN relaxed in our DFT code, in a cell that a learned potential had quenched. A defect's structure is a minimum from a search about one site. It needn't be the lowest there, nor its charge the stable one. The cell has one defect for about 100 O, and a uniform background cancels any charge. Its O are matched to the perfect film's by the least movement, which also names any vacant site, and a distance from the defect is from the nearest of that site and its H. r²SCAN and LAK are meta-GGAs, and HSE06 is a screened hybrid. A shift is a core electron's binding energy, as XPS sees it, less its element's mean in the perfect cell. An initial-state shift has no hole, and is that of the depth of r²SCAN's 1s level, for the metals too. A shift with the hole comes from the cost in total energy of taking an electron from one atom's O 1s, In 3d, Ga 2p or Zn 2p shell and out of the cell, while the valence electrons relax, without spin, and the atoms and the other core electrons are held. That cost less the 1s level's depth is set against its mean over eight O, or two atoms of that metal, drawn at random from the perfect cell, and the difference is added to the initial-state shift. A defect's cell is aligned with the perfect one on the levels of the half of the atoms that lie furthest from the defect. The atoms described are any hydroxyl's O, the nearest metal to any H on metal and, where electrons are trapped, the nearby metal or pair of metals whose spheres gain most s electrons in r²SCAN. Beside an H, those must also match the metals that hold the electrons in our DFT code. If that leaves no O or no metal, the most changed one is added, which is that within 4 Å whose 1s level the defect moves most, up or down. In, Ga and Zn count as bonded to O within 2.65, 2.35 and 2.5 Å, and to H within 2.45, 2.2 and 2.25, and H to O within 1.3.", "film's_making": "The film is modelled by 7 cubic, periodic and stoichiometric cells of 174 atoms, with no surface and no hydrogen of their own. A learned potential cooled each from a melt, at 10 K/ps from 1,900 to 700 K, at no pressure. 1 more of this film's cells was dropped for beginning to crystallise. r²SCAN relaxed the cells to zero pressure, though a cube keeps a shear stress of about 1 GPa, and aged them: it put a vacancy (neutral, and +2) or a proton at each O, or a hydride beside each metal atom, relaxed, undid that and relaxed again, and kept any form that was over 0.04 eV lower with no O–O or metal–metal bond. A wider search can still find lower ones. A sputtered or ALD film isn't made so, and its structure may differ.", "known_errors": "An initial-state shift can have the wrong sign beside a defect: in our first 450 or so defects, r²SCAN's hole added 0.4 to 1.0 eV at a hydroxyl, and took 0.3 to 1.0 eV from a metal with trapped electrons, 0.2 ± 0.1 from a hydride's metal and 0.1 ± 0.2 from an O beside a vacancy. Beside a charged defect that was alone, with no free carriers, the shifts would be roughly 0.2 eV higher for each positive charge and lower for each negative one, which can be 100% of them, and that isn't added. The few drawn atoms leave the zero of the shifts with a hole unsure by about 0.04 eV, or 8% of a shift of 0.5 eV. In five defects' cells, a cutoff of 600 eV or four k-points moved r²SCAN's shifts by at most 0.01 eV, or 2% of their mean size. Between gases, such shifts were within about 5% of those of PySCF with all electrons, though each metal had only two or three gases. No larger cell was tried, and no second code has repeated a film.", "lab_check": "Against hydroxyls' measured O 1s shifts in eight crystalline hydroxides and oxyhydroxides, r²SCAN's were 14% (0.16 eV) off on average, mostly too small, which passes our bar of 25%. LAK's and HSE06's were 12% off. In amorphous InGaZnO₄, ZnGa₂O₄ and ZnAl₂O₄, seven separations of O 1s from a metal's line, less the same in that metal's own oxide, were 92% (0.23 eV) off in r²SCAN, which misses that bar, though the sources themselves scatter by 0.1 to 0.3 eV. The shifts of metal–metal bonds in GaSe and InSe had the right sign and were 33% too small, but are too few for a test. No shift at a vacancy or a hydride was checked.", "series": "XPS shifts: oxygen vacancies in amorphous In–Ga–Zn oxide (In:Ga:Zn = 4:1:1)", "cell": {"name": "cell 2, site 136", "atoms_with_no_defect": "In48 Ga12 Zn12 O102", "side_Å": 13.23, "film's_density_g/cm³": 6.37}, "charge": "+2", "metals_about_the_vacant_site_in_the_perfect_film": "In2Zn2", "atoms_within_4_Å_of_the_defect_or_described_below,_by_their_numbers_in_this_cell,_xyz_in_Å": "the vacant site: 0.00 0.00 0.00; O 138: 0.00 0.69 1.65; In 41: -1.02 1.76 0.04; Zn 68: 1.11 -2.13 0.35; O 81: -0.37 -2.15 -1.12; O 171: -2.33 0.18 -1.41; In 31: -1.45 -0.68 2.23; Zn 61: -1.04 -0.95 -2.47; O 156: -0.26 -2.41 1.82; O 102: -0.52 2.47 -1.83; O 99: 2.62 -1.23 1.25; O 131: -2.64 1.12 1.32; O 167: -2.87 -1.45 0.85; In 27: 2.11 0.26 2.68; O 162: 2.29 2.06 1.62; O 144: 2.64 -2.01 -1.26; Zn 62: 0.35 1.54 -3.24; Ga 53: -3.69 0.18 0.05; In 38: -2.55 -2.54 -0.90; O 98: -0.43 3.62 0.89; O 161: -0.18 -0.10 -3.85; In 35: 0.53 2.81 2.61; O 123: 3.74 0.95 -0.79; Ga 55: 3.85 -0.86 -0.27", "about_this_form": ["A wider search in r²SCAN has since found a lower form at this site and charge.", "The film doesn't go back once this defect is undone, so its changes include a lasting rearrangement."], "atoms": [{"line": "O 1s of atom 131", "is": "the most changed O within 4 Å", "neighbours_(and_how_many_O_each_metal_has)": "Ga at 1.90 Å (5 O), In at 2.12 Å (5 O), In at 2.17 Å (5 O), In at 2.35 Å (5 O)", "from_the_defect_Å": 3.16, "in_the_perfect_film": "Ga at 1.85 Å (5 O), In at 2.03 Å (4 O), In at 2.14 Å (6 O)", "moved_from_there_Å": 0.12, "initial-state_shift_in_r²SCAN_eV": 0.76, "of_which_the_change_from_the_perfect_film_eV": 0.78, "shift_with_the_hole_eV": {"r²SCAN": 0.65, "LAK": 0.65, "HSE06": 0.69}}, {"line": "In 3d of atom 31", "is": "the most changed metal within 4 Å", "neighbours": "O at 2.08, 2.13, 2.13, 2.15 and 2.35 Å; nearest metal In at 3.19 Å", "from_the_defect_Å": 2.75, "in_the_perfect_film": "O at 2.05, 2.13, 2.14, 2.14, 2.29 and 2.63 Å; nearest metal Ga at 3.08 Å", "moved_from_there_Å": 0.44, "initial-state_shift_in_r²SCAN_eV": 0.64, "of_which_the_change_from_the_perfect_film_eV": 0.78, "shift_with_the_hole_eV": {"r²SCAN": 0.54, "LAK": 0.56, "HSE06": 0.59}}], "other_atoms_within_4_Å": {"columns": "the atom (and its neighbours), its distance from the defect in Å, its initial-state shift in r²SCAN, and the change in that from the perfect film, in eV", "rows": ["O 138 (In4) 1.79 0.39 0.74", "In 41 (5 O) 2.04 1.05 0.67", "Zn 68 (5 O, was 6 O) 2.43 -0.01 0.28", "O 81 (In2Zn2) 2.46 0.08 0.56", "O 171 (InGa2Zn) 2.73 0.78 0.54", "Zn 61 (4 O) 2.85 0.22 0.48", "O 156 (In3Zn) 3.03 0.28 0.15", "O 102 (In2Zn) 3.11 0.54 0.33", "O 99 (In2GaZn) 3.15 0.33 0.20", "O 167 (In3Ga) 3.33 0.30 0.30", "In 27 (6 O) 3.42 0.03 -0.11", "O 162 (In2Ga, was In3Ga) 3.48 -0.43 -0.76", "O 144 (InGa2Zn) 3.55 -0.20 -0.08", "Zn 62 (3 O) 3.61 0.73 0.00", "Ga 53 (5 O) 3.69 0.63 0.44", "In 38 (5 O, was 6 O) 3.71 0.05 0.57", "O 98 (In3) 3.75 0.21 -0.02", "O 161 (InZn2) 3.85 0.09 0.09", "In 35 (6 O) 3.87 -0.41 0.02", "O 123 (InGa2) 3.94 -0.24 -0.13", "Ga 55 (5 O) 3.96 0.09 0.01"]}, "initial-state_shifts_in_r²SCAN_of_the_cell's_101_O": {"mean_change_from_the_perfect_film_of_the_13_within_4_Å_eV": 0.21, "greatest_eV": {"here": 0.78, "at_the_same_sites_in_the_perfect_film": 0.87}, "number_over_+0.8_eV": {"here": 0, "at_the_same_sites_in_the_perfect_film": 1}}, "rough_addition_to_the_shifts_beside_the_defect_if_it_were_alone,_with_no_background_or_free_carriers,_as_a_point_charge_in_the_film's_calculated_static_permittivity_eV": 0.36, "mean_seconds_for_one_hole_on_16_vCPUs,_with_the_last_two_starting_from_r²SCAN's_orbitals": {"the start in PBEsol": 236, "r²SCAN": 417, "LAK": 520, "HSE06": 2536}, "run_times": ["r²SCAN ground state, with core levels and field gradients, in VASP, 2 runs (173 to 174 atoms): 594 to 924 s each on 16 vCPUs (AMD EPYC).", "single points with a core hole in r²SCAN, then LAK, then HSE06, in VASP, 2 runs (173 atoms): 3,631 to 3,789 s each on 16 vCPUs (AMD EPYC, Intel Xeon).", "LAK ground state, with core levels and field gradients, in VASP (173 atoms): 1,135 s on 16 vCPUs (Intel Xeon).", "HSE06 ground state, with core levels and field gradients, in VASP (173 atoms): 3,180 s on 16 vCPUs (AMD EPYC)."]}